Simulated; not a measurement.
{"step": "Ir(cyclo[C(CHCH3)CHCHCHCH])* → Ir* + cyclo[C(CHCH3)CHCHCHCH]*", "face": "Ir(211)", "about": "Part of a network of reactions for the thermal atomic layer deposition of Ir on itself. The slab was cut from the crystal at rev-vdW-DF2's lattice (a = 3.859 Å), and is 8.5 Å thick, with its lowest 50% of atoms held. It has (111) terraces three atoms wide, between (100) steps. In rev-vdW-DF2's tests of this slab with Cl, CO and an adatom, a finer k-mesh than the energies' moved an energy of adsorption by up to 0.008 eV (0.4%), a wider cell (where the site was the same) by 0.009 eV (0.5%), and more held layers by 0.02 eV (1.2%), where the percentages are of those energies' mean size.", "method": "Plane-wave PAW DFT in our DFT code. rev-vdW-DF2 made the structures and vibrations, from starts that learned potentials proposed, and r²SCAN+rVV10, optB88-vdW and RPBE are single points on those structures. optB88-vdW is close kin to rev-vdW-DF2, so their agreement shows little, and RPBE has no dispersion, so it binds large fragments too weakly. A star marks what is adsorbed. Each fragment is alone in its cell on a clean face, where a film that grows is crowded and rough. Energies are electronic, with no zero-point energy unless they say so. The slab is Ir72, with its lowest 36 atoms held, in a cell of 1.09 nm² by 27.5 Å, with a dipole correction. Its k-mesh is 2×2 shifted for structures and 3×3 shifted for energies, which are extrapolated from a Gaussian smearing of 0.2 eV. Each energy had a search for lower electronic states. rev-vdW-DF2's also tested for a magnet, and the other methods have spin only where it found one. Wavenumbers are with the slab held still, so by the reduced mass the stretch of a bond to one of its atoms is too low, by up to about half where that atom is much the lighter. Reactants and products are each at their lowest found, and apart, from runs that aren't among those timed here. Atoms count as bonded within 1.22 times the sum of their covalent radii plus 0.1 Å, and hollows of different stacking aren't told apart.", "search": "The learned potential PET-MAD began 32 scans, and refined the lowest, which it also tried at 24 other places. Another learned potential climbed from 32 copies of the lowest tops. DFT tried 2 of the lowest paths, and a lower one may exist. Moves between sites and conformers are taken to be faster than the step. One calculator jumped between all these structures, which is the likely cause of any warning on its trajectory's energy.", "known_errors": ["Against 15 barriers of small molecules on Ru, Rh, Ir and NiAl, derived from measurements (three are those of functionals that match molecular beams, one of them RPBE), the mean absolute error was 0.41 eV (46% of the mean size) in rev-vdW-DF2, 0.50 (55%) in r²SCAN+rVV10, 0.35 (39%) in optB88-vdW and 0.16 (18%) in RPBE. On average rev-vdW-DF2 put the 7 from the gas 0.56 eV (77%) too low, the 5 splittings on the surface 0.29 eV (31%) too low and the 3 recombinations 0.28 eV (22%) too high. In rev-vdW-DF2, 29 differences between them of over 0.2 eV (0.87 on average) were 58% off, and 86% had the right sign. So rev-vdW-DF2 missed our pass mark (0.2 eV and 25%, with differences under 50% off and 85% right in sign). RPBE met it. Trends between faces are barely tested. No measured case had a halogen, a precursor or a large ligand, or was on Mo or a silicide.", "In all 26 whole reactions that were checked against tabulated enthalpies (of metal halides, carbonyls and RuO₄), all four methods put the way from the gaseous precursor to the film too far uphill, by a mean 1.6 to 1.9 eV a molecule (47% to 57% of the mean size). Their spread doesn't show this error, and how it's shared among the steps is unknown.", "A random 162 steps were searched again on PET-MAD alone, about three times as hard and from another seed. In rev-vdW-DF2 its top was over 0.1 eV lower (about 14% of a typical barrier) in 24, and that much higher in 11. Only 10 of the lower ones were converged saddles that lead to the products, and those were at most 0.5 eV lower.", "As a test of the program alone, VASP made r²SCAN+rVV10 single points on the same structures for 1099 steps of smaller fragments without spin. Its barriers differed from our DFT code's by a mean 0.004 eV (0.6% of their mean size), and by at most 0.03."], "outcome": "The top is a saddle that was converged on DFT's forces, with a negative curvature along its mode. DFT relaxations from its two sides gave the structures before and after it. Those could stop at 0.05 eV/Å, so either may be a shelf and no true minimum.", "top_above_the_reactants_eV": {"rev-vdW-DF2": 0.97, "r²SCAN+rVV10": 1.04, "optB88-vdW": 0.93, "RPBE": 1.21, "range": "0.28 eV, 27% of their mean size (0.11 eV without RPBE)"}, "reaction_energy_eV": {"rev-vdW-DF2": 0.41, "r²SCAN+rVV10": 0.42, "optB88-vdW": 0.36, "RPBE": 0.52, "range": "0.16 eV, 37% of their mean size (0.06 eV without RPBE)", "signs": "agree"}, "rates": {"about": "By transition-state theory, at kT/h over the highest in free energy of the top and the two sides, with no tunnelling, diffusion or count of equivalent paths. Where two fragments meet, a constant is per site, and is to be multiplied by both coverages. The adsorbate's atoms vibrate harmonically on a rigid slab, with imaginary modes and those under 50 cm⁻¹ raised to that, which understates the entropy of what is loosely bound.", "°C": [200, 300, 400], "forward": {"rev-vdW-DF2_zero_point_change_to_the_top_eV": -0.03, "rev-vdW-DF2_prefactor_over_the_top_at_300_°C_per_s": "5.0e+12", "log10_rate_constant_per_s": {"rev-vdW-DF2": [2.6, 4.4, 5.7], "r²SCAN+rVV10": [1.8, 3.8, 5.1], "optB88-vdW": [3.0, 4.7, 5.9], "RPBE": [0.1, 2.3, 3.9], "range": [2.9, 2.4, 2.0], "range_without_RPBE": [1.2, 0.9, 0.8]}}, "backward": {"rev-vdW-DF2_zero_point_change_to_the_top_eV": -0.03, "rev-vdW-DF2_prefactor_over_the_top_at_300_°C_per_s": "2.3e+12", "log10_rate_constant_per_s": {"rev-vdW-DF2": [6.6, 7.6, 8.3], "r²SCAN+rVV10": [6.0, 7.1, 7.9], "optB88-vdW": [6.5, 7.5, 8.2], "RPBE": [5.3, 6.5, 7.4], "range": [1.3, 1.1, 0.9], "range_without_RPBE": [0.6, 0.5, 0.4]}}}, "in_rev-vdW-DF2": {"apart": {"Ir(cyclo[C(CHCH3)CHCHCHCH])*": "Ir to 5 Ir; C to 1 Ir (×5)", "Ir*": "Ir to 5 Ir", "cyclo[C(CHCH3)CHCHCHCH]*": "C to 1 Ir (×5)"}, "along_the_path": {"before": {"eV_against_the_top_on_the_structures_mesh": -0.17, "parting_Ir1–C13_Å": 2.23, "bonded": "Ir to 5 Ir; C to 1 Ir (×5)"}, "top": {"eV_against_the_top_on_the_structures_mesh": 0.0, "parting_Ir1–C13_Å": 2.73, "bonded": "Ir to 5 Ir; C to 1 Ir (×4)"}, "after": {"eV_against_the_top_on_the_structures_mesh": -0.02, "parting_Ir1–C13_Å": 2.94, "bonded": "Ir to 5 Ir; C to 1 Ir (×5)"}}, "at_the_top": {"bonds_to_the_slab_Å": {"Ir1–Ir(s)": [2.56, 2.57, 2.62, 2.65, 2.65], "C6–Ir(s)": [2.18], "C9–Ir(s)": [2.15], "C11–Ir(s)": [2.16], "C15–Ir(s)": [2.15]}, "own_bonds_Å": {"C2–C6": 1.51, "C6–C8": 1.46, "C8–C9": 1.47, "C9–C11": 1.51, "C11–C13": 1.45, "C8–C15": 1.45, "C13–C15": 1.47}, "bader_charge_e": -0.25, "bader_charges_e": {"Ir1": -0.05, "C2": 0.03, "C6": -0.07, "C8": -0.05, "C9": -0.1, "C11": -0.09, "C13": -0.1, "C15": -0.11}, "work_function_eV": {"clean": 5.53, "with_it": 4.42}, "d_band_centre_of_the_bonded_atoms_when_clean_eV": -2.15, "largest_move_of_a_slab_atom_Å": 0.2, "wavenumbers_cm-1": "30 83 104 116 130 151 208 222 271 279 328 412 460 475 592 607 647 703 771 798 831 862 887 908 921 950 961 1016 1025 1047 1137 1184 1237 1273 1289 1332 1348 1376 1407 1424 2871 2927 2963 2994 3025 3063 3076 3084", "structure_Å": "Ir1 0.00 0.00 0.74; C2 -5.72 -1.17 2.40; H3 -5.31 -0.14 2.33; H4 -6.78 -1.11 2.11; H5 -5.66 -1.49 3.46; C6 -4.98 -2.15 1.51; H7 -5.45 -3.14 1.51; C8 -3.53 -2.25 1.69; C9 -2.76 -3.49 1.47; H10 -3.23 -4.44 1.75; C11 -1.35 -3.21 1.90; H12 -0.76 -3.98 2.40; C13 -1.28 -1.82 2.31; H14 -0.55 -1.45 3.03; C15 -2.62 -1.21 2.15; H16 -2.94 -0.36 2.74; Ir(s) -1.03 0.99 -1.40; Ir(s) 1.14 -0.77 -1.41; Ir(s) 1.43 1.78 -0.60; Ir(s) -2.45 -0.65 0.07; Ir(s) -0.29 -2.56 0.13; Ir(s) -4.91 -1.63 -0.60; Ir(s) -2.76 -3.40 -0.68"}}, "doubts": ["Some of these results are doubtful; see the notes after them."], "notes_on_the_results": {"doubts": ["Ir(cyclo[C(CHCH3)CHCHCHCH])* has a ring that lies on the slab, and holds its Ir by only one carbon, so it's well on the way to splitting.", "On a rigid slab the saddle has no imaginary mode, so its lowest one is left out of the rates."]}, "run_times": ["a search for a fragment's poses with the learned potential PET-MAD (88 atoms): 1,025 s on 16 vCPUs (Intel Xeon).", "a search for a step's saddles with the learned potential PET-MAD (88 atoms): 1,442 s on 16 vCPUs (Intel Xeon).", "rev-vdW-DF2 search for a saddle and its ends in our DFT code, with the learned potential PET-MAD choosing the steps (88 atoms): 846 s on 16 vCPUs (AMD EPYC).", "rev-vdW-DF2 relaxation of a slab in our DFT code (72 atoms): 37 s on 16 vCPUs (AMD EPYC).", "rev-vdW-DF2 single point on a slab in our DFT code, with a search for lower electronic states, 3 runs (72 to 88 atoms): 43 to 546 s each on 16 vCPUs (AMD EPYC).", "r²SCAN+rVV10 single point on a slab in our DFT code, with a search for lower electronic states, 2 runs (72 to 88 atoms): 194 to 302 s each on 16 vCPUs (AMD EPYC).", "optB88-vdW single point on a slab in our DFT code, with a search for lower electronic states, 2 runs (72 to 88 atoms): 76 to 78 s each on 16 vCPUs (AMD EPYC).", "RPBE single point on a slab in our DFT code, with a search for lower electronic states, 2 runs (72 to 88 atoms): 53 to 60 s each on 16 vCPUs (AMD EPYC).", "searches for saddles and their ends with a learned potential, and not DFT (88 atoms): 28 s on one shared H100.", "rev-vdW-DF2 force constants of an adsorbate by finite differences in our DFT code, 3 runs (88 atoms): 595 to 2,798 s each on 16 vCPUs (AMD EPYC, Intel Xeon)."]}